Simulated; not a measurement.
{"formula": "Ac4Ti4O11", "space_group": "Pm", "property": "Bader charges", "method": {"name": "r²SCAN+U (U = 1.4 eV on Ti), with Bader's analysis of the density", "program": "our DFT code", "known_error": "In our tests on over 100 crystals, our DFT code's and VASP's mean charges of an element differed by 0.01 e in the median, and by about 0.3 e at most, in perchlorates, where our DFT code's match a calculation with all the electrons."}, "notes": ["Sites are numbered by element in the order of the structure's list, and are given only where an element's atoms differ by 0.05 e or more.", "A Bader charge is not an oxidation state: in a salt it's usually smaller, and in an alloy it also counts how the atoms share the space.", "Our own script averages the atoms' charges, and gives any maximum of the density on a bond between two like atoms of a non-metal or metalloid to those atoms.", "The values leave out spin–orbit coupling.", "The remaining notes are on the crystal's structure and ground state.", "r²SCAN+U can choose the wrong magnetic order, or give one to a crystal that really has none.", "A U can give moments to a compound with one d electron that really has none, as it does the metal SrVO₃, and VO₂, whose ions really pair."], "caution": "The crystal's structure or ground state is in some doubt; see the notes after the results.", "values": {"mean_charges_e": {"Ac": 2.14, "Ti": 1.79, "O": -1.43}, "charges_of_unlike_sites_e": {"Ac1": 2.26, "Ac2": 2.26, "Ac3": 2.03, "Ac4": 2.02, "Ti1": 1.55, "Ti2": 2.03}, "mean_basin_volumes_Å3": {"Ac": 21.2, "Ti": 9.7, "O": 12.6}}, "structure": {"cell": {"a": 5.673, "b": 8.106, "c": 5.705, "beta": 90.64}, "sites": [["Ac", "1a", 0, 0, 0], ["Ac", "1a", 0.5005, 0, 0.5025], ["Ac", "1b", 0.0529, 0.5, 0.0056], ["Ac", "1b", 0.5446, 0.5, 0.4951], ["Ti", "2c", 0.0252, 0.2553, 0.4996], ["Ti", "2c", 0.5265, 0.2508, 0.9994], ["O", "1a", 0.0255, 0, 0.4419], ["O", "1a", 0.5318, 0, 0.0559], ["O", "1b", 0.5241, 0.5, 0.942], ["O", "2c", 0.2392, 0.2262, 0.7715], ["O", "2c", 0.3114, 0.2711, 0.2717], ["O", "2c", 0.7407, 0.2238, 0.7257], ["O", "2c", 0.8111, 0.2823, 0.2276]], "relaxed_in": "r²SCAN+U (U = 1.4 eV on Ti)", "starting_structure": "a calculated one from the Open Quantum Materials Database"}, "ground_state": {"method": "r²SCAN+U", "program": "our DFT code", "energy_above_hull_meV_per_atom": 39, "magnetic_order": "antiferromagnetic"}, "notes_on_the_results": {"notes": ["The remaining notes are on the crystal's structure and ground state.", "The lowest calculated mixture of competing phases rests on the fitted energy of Ti, with which that metal's compounds are usually off by 0.1 eV for each of its atoms, and seldom by over 0.3. Alloys and other metal-rich compounds of Ti are left out in r²SCAN+U, and one of them might lower the mixture."]}, "run_times": {"this_property": ["Our DFT code, r²SCAN+U single point with Bader charges (19 atoms, 350 k-points, spin-polarised): 6.8 min on 16 vCPUs (Intel Xeon)."]}}